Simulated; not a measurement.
{"formula": "Ni7SnAs2", "space_group": "I4/mmm", "property": "Bader charges", "method": {"name": "r²SCAN, with Bader's analysis of the density", "program": "our DFT code", "known_error": "In our tests on over 100 crystals, our DFT code's and VASP's mean charges of an element differed by 0.01 e in the median, and by about 0.3 e at most, in perchlorates, where our DFT code's match a calculation with all the electrons."}, "notes": ["Sites are numbered by element in the order of the structure's list, and are given only where an element's atoms differ by 0.05 e or more.", "A Bader charge is not an oxidation state: in a salt it's usually smaller, and in an alloy it also counts how the atoms share the space.", "Our own script averages the atoms' charges, and gives any maximum of the density on a bond between two like atoms of a non-metal or metalloid to those atoms.", "Electrons between the atoms, as in an electride, count as an atom's unless the density has a maximum there.", "The values leave out spin–orbit coupling."], "caution": "The crystal's structure or ground state is in some doubt; see the notes after the results.", "structure": {"cell": {"a": 3.764, "c": 18.278}, "sites": [["Ni", "2a", 0, 0, 0], ["Ni", "4d", 0, 0.5, 0.25], ["Ni", "8g", 0, 0.5, 0.0992], ["Sn", "2b", 0, 0, 0.5], ["As", "4e", 0, 0, 0.1729]], "relaxed_in": "r²SCAN", "starting_structure": "a calculated one from the Alexandria database"}, "values": {"mean_charges_e": {"Ni": 0.01, "Sn": 0.51, "As": -0.28}, "charges_of_unlike_sites_e": {"Ni1": -0.14, "Ni2": 0.16, "Ni3": -0.04}, "mean_basin_volumes_Å3": {"Ni": 11.9, "Sn": 15.4, "As": 15.2}}, "ground_state": {"method": "r²SCAN", "program": "our DFT code", "energy_above_hull_meV_per_atom": 14, "magnetic_order": "antiferromagnetic", "kind_of_order_is_decided_in_this_method": false}, "notes_on_the_results": {"notes": ["The remaining notes are on the crystal's structure and ground state.", "The magnetic order is undecided, since the lowest states are too close to rank with confidence. DFT often gives a metal weak moments that the real one lacks, so this one's may not be real."]}, "run_times": {"this_property": ["Our DFT code, r²SCAN single point with Bader charges (20 atoms, 392 k-points, spin-polarised): 95 s on 16 vCPUs (AMD EPYC)."]}}